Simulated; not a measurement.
{"formula": "Mg2ZrCo9", "space_group": "R-3m", "property": "magnetic moments under pressure", "method": {"name": "r²SCAN, from cells of slightly less and more volume with the shape and atoms relaxed, at 0 K", "program": "dft", "known_error": "In our tests of r²SCAN on three strongly magnetic metals, the net moment's fall with pressure was within 12% of the measured one in two of them, but three times too small in YFe₂, and in 29 crystals whose d ln m/d ln V was 1 or more, another meta-GGA found no magnetic order in half, and typically differed by a factor of two in the rest."}, "notes": ["The remaining notes are on the crystal's structure and ground state.", "r²SCAN puts the magnetic metals Cr, Fe and Co too low in energy beside many of their compounds, so one that has been made can seem unstable, most of all where that element is among its competing phases.", "r²SCAN can give a metal moments that are too large, or that the real one lacks, and can choose the wrong order."], "caution": "Some of these results are doubtful; see the notes after them.", "structure": {"cell": {"a": 4.807, "c": 23.432}, "sites": [["Mg", "6c", 0, 0, 0.1443], ["Zr", "3a", 0, 0, 0], ["Co", "3b", 0, 0, 0.5], ["Co", "6c", 0, 0, 0.3339], ["Co", "18h", 0.1651, 0.8349, 0.2497]], "relaxed_in": "r²SCAN", "starting_structure": "a calculated one from the Alexandria database"}, "values": {"log_moment_slope_with_log_volume": 0.72, "hydrostatic_bulk_modulus_GPa": 150}, "ground_state": {"method": "r²SCAN", "program": "dft", "energy_above_hull_meV_per_atom": 40, "magnetic_order": "ferromagnetic"}, "notes_on_the_results": {"notes": ["With 2% less and more volume (steps of 0.02 in ln V), and the shape and atoms relaxed, in the same magnetic order, the pressure changes by +3.13 and −2.85 GPa, which is a bulk modulus of 150 GPa. Each 1% of volume changes a by 0.35% and c by 0.30%.", "The integral of the spin density's size, which is 1.56 μB per atom, changes by −1.47% when squeezed and by +1.42% when stretched, so d ln m/d ln V is 0.72. The net moment changes by −0.158 and +0.150 μB per formula unit.", "Its elastic constants didn't settle whether the structure is mechanically stable, and these results are for it with its symmetry kept."]}, "run_times": {"this_property": ["r²SCAN relaxation in a fixed cell, 5 runs (12 atoms, 700 k-points, spin-polarised): from 22 s (1 step) to 52 s (3 steps) on 16 vCPUs, summing to 3.2 min."]}}